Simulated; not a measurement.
{"formula": "ScIr3B3", "space_group": "P6_3/m", "property": "Mössbauer parameters", "of": {"nucleus": "193Ir"}, "method": {"name": "r²SCAN", "program": "dft", "known_error": "These runs use's own PAW data, which differ from the ground state's."}, "notes": ["Spin–orbit coupling is left out, which can move the gradients at and beside Ir. In our tests it moved some heavy elements' by next to nothing, and Bi's in Bi₂Se₃ by over half."], "structure": {"cell": {"a": 7.432, "c": 3.562}, "sites": [["Sc", "2c", "1/3", "2/3", 0.25], ["Ir", "6h", 0.3301, 0.0688, 0.25], ["B", "6h", 0.4451, 0.3926, 0.25]], "relaxed_in": "r²SCAN", "starting_structure": "a calculated one from the Alexandria database"}, "values": {"sites": {"Ir": {"isomer_shift_mm_per_s": 0.59, "quadrupole_splitting_mm_per_s": 2.5, "Vzz_1e21_V_per_m2": 16.1, "asymmetry": 0.24, "Vzz_axis": "at right angles to c"}}}, "ground_state": {"method": "r²SCAN", "program": "dft", "energy_above_hull_meV_per_atom": 103, "magnetic_order": "none"}, "notes_on_the_results": {"notes": ["The parameters are for atoms at rest. Velocities are for the γ ray of 73 keV. The splitting has the sign of eQVzz, for the ground level's tabulated quadrupole moment Q of +751 mb (Stone, IAEA, INDC(NDS)-0833, 2021).", "By Löwdin's projections in the DFT code, Ir's d orbitals hold 7.87 electrons, and dxy + dx²−y² − (dxz + dyz)/2 − dz² is −0.03, with z along the axis of Vzz. These counts move charge from anions to cations, so they compare only between sites with like neighbours, and to about 0.03 electron. A positive imbalance makes Vzz more positive, but uneven p orbitals, which aren't counted, often outweigh it.", "The isomer shift is against Ir metal, from the density at the nucleus by a straight line that is fitted to the measured shifts of 7 sites. So few sites make the known error itself unsure, and five of them are complex ions, which we calculated in salts of our own choice."]}, "run_times": {"this_property": ["r²SCAN single point with electric field gradients (14 atoms, 1,350 k-points): 84 s on 4 vCPUs (Intel Xeon).", "r²SCAN single point with electric field gradients on a coarser k-mesh as a check (14 atoms, 686 k-points): 24 s on 4 vCPUs (Intel Xeon).", "r²SCAN single point (14 atoms, 686 k-points): 5 s on 16 vCPUs (AMD EPYC).", "Together these used 8.5 vCPU-minutes."]}}